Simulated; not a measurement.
{"film": "RuAl", "face": "RuAl(100)", "precursor": "Ru3(CO)12", "co_reactants": ["AlH(CH3)2"], "about": "A calculated cycle of thermal atomic layer deposition (ALD), in growth on one face of the film itself, so it says nothing of nucleation on another material. Its values are calculated, and use a measurement only where they say so. The precursor and the process may never have been tried, and volatility wasn't calculated. * marks an adsorbed species, (g) a gas and (s) a solid. Formulas show which atoms are joined, and no multiple bonds.", "caveat": "In rev-vdW-DF2's tests of this slab with Cl, CO and an adatom, a finer k-mesh than the energies' moved an energy of adsorption by up to 0.02 eV (0.9%), a wider cell (where the site was the same) by 0.02 eV (0.9%), and more held layers by 0.02 eV (1.2%), where the percentages are of those energies' mean size.", "series": ["Thermal ALD on RuAl(100) with AlH(CH3)2, in which the metal's precursor changes", "Thermal ALD on RuAl(100) from Ru3(CO)12, in which the co-reactant changes", "Thermal ALD from Ru3(CO)12 and AlH(CH3)2, in which the film or its face changes"], "conditions": "Ru3(CO)12 at 10 Pa for 2 s, then AlH(CH3)2 at 100 Pa for 10 s, each followed by 5 s in vacuum. Single Ru(CO)4 units are in equilibrium with larger molecules, which are taken to land as such units with no barrier. Single AlH(CH3)2 units are in equilibrium with larger molecules, which are taken to land as such units with no barrier.", "method": {"slab": "The slab was cut from the crystal at rev-vdW-DF2's lattice (a = 2.993 Å), and is 8.8 Å thick, with its lowest 57% of atoms held and Al outermost. In rev-vdW-DF2 it had the lowest surface energy of 8 endings of 5 low-index faces that aren't polar, each in its smallest cell, at chemical potentials midway between those of the film's equilibria with its two neighbouring solids.", "dft": "Plane-wave PAW DFT in our DFT code. Each adsorbed fragment and each step was calculated alone on a slab about 11 to 14 Å wide. Learned potentials proposed poses and paths, and rev-vdW-DF2 gave the structures and the adsorbates' harmonic vibrations. r²SCAN+rVV10, optB88-vdW and RPBE are single points on those. optB88-vdW is close kin to rev-vdW-DF2, so their agreement shows little. RPBE has no dispersion, and can leave a molecule unbound on those structures, which acts as a false barrier to its landing, so its kinetics means little for bulky precursors.", "network": "The steps were listed by rule: the loss of each ligand, the scissions of small fragments, chosen transfers of H and of ligands, and the ways to volatile products. A step outside that list may be faster. A metal complex or silane that any of our cycles doses is taken only in the pose in which it lands, even where a step makes it on the face. Some have a form that is lower by 0.2 to about 2 eV, so such a step can be far too slow. No step here joins C* to C2*, which can matter. The co-reactant by itself runs on all this cycle's steps, which depend on the precursor's ligands, so its own deposit, and whether growth counts as self-limited, can differ greatly between cycles on one face.", "rates": "Harmonic transition-state theory, on the adsorbates' own modes less a saddle's lowest, with those under 50 cm⁻¹ raised to that, and ideal gases with their full entropy. There's no tunnelling, and equivalent paths count once. Diffusion and a molecule's landing in its adsorbed state are assumed to have no barrier. An atom joins or leaves a solid, with no barrier, as a bare adatom. On a flat face a lone one usually lies well above the solid, so the last ligand may leave more easily at a real step or island. A metal atom can also do so with one of the face's O, as at a kink, and in a further run with one halogen. Either can give etching, which may or may not be real. Where DFT's layers of a compound film's own elements, or of Al or Zn, gather into islands, atoms also pass straight between those and the solids, which can speed etching as well as growth, though a step's values are a lone adatom's. Other atoms first have to leave theirs.", "simulation": "Our own mean-field rate equations, with 15 sites a nm² and nothing fitted to measurements, ran from the clean face for up to 100 cycles. Residues can go on building up for thousands, so even a growth that isn't marked as still changing may later fall, or stop. By-products never return, one with a metal, Si or B but no C or H leaves no faster than its vapour pressure in that functional allows (where it isn't also a reactant, and the calculated solids and 100 Pa of O2 can make it up; RPBE's is often many powers of ten above the others', and can give false etching), and the face keeps its structure. In a cycle, residues stay on top and block the face, and a solid that their chemical potentials favour is only noted. The precursor was also run by itself, on the steps that all its cycles on this face share, and once more with its metal's carbides, nitrides, oxides and phosphides free to grow and one atomic layer of the film within reach. Any carbon of its own can also become graphite, with no barrier, in a third such run, and in no other. In those three its own O, and its N except on a nitride, are crowded as its other fragments are. No other solid has a surface of its own, so the model can miss the growth of an oxide that ends a real window. The cycles ended sooner only where they repeated exactly, or were very slow to integrate. Any others are marked as still changing if their deposit varied by over 5% plus 0.005 atoms a nm² in the last 30, unless they swing. A swing's mean can depend on the time steps. The metal and each calculated compound of the film's two elements can grow, with no barrier to nucleation or to mixing, though a bare metal atom reaches a compound only through its pure solid, and one atomic layer of the earlier film can react in each cycle, or in the whole of a reactant's run by itself. Many windows rest on that depth. Bare foreign adatoms that are under 1e-20 a site name no solid, unless the face also holds islands of them, or bare carbon chains.", "crowding": "A fragment's binding weakens as in DFT's layers of it, or of one with the same two or more atoms other than H, and steeply beyond the densest, which a small cell can make too sharp for a large ligand. Any other, and NH3, is raised by the layer's spreading pressure times its van der Waals footprint, and if it's volatile by at most its binding. Any attraction in DFT's layers is left out, unless single atoms gather into islands. A gas with a calculated vapour pressure counts as volatile above 1e-4 Pa, a sharp switch that can itself start or stop the growth. Only this cycle's own layers lend their curves, so another cycle on this face may crowd the same fragment differently. A molecule that may lie on top of the layer takes almost no room, so one that evaporates slowly can pile up past a layer. A metal complex's saddle is raised as its reactants are, and any other by the mean of its two sides. There are no hydrogen bonds between unlike species, so NH3 and H2O are hindered too much. In 5678 of our rev-vdW-DF2 calculations of a fragment or a saddle in a layer of another, made after this rule was chosen, the mean rise was 0.52 eV, and 0.80 eV by this rule, whose mean error was 0.50 eV (77% of the rises' mean size). 40% of those layers were of O, CO, Cl or F, and 75% on pure metals. A full layer can jam, since a step's products need their whole size in it, which can give a false lack of growth. Growth can be very sensitive to those sizes: making one residue 7% smaller cut one cycle's a hundredfold, and giving fragments that differ only in H their own sizes, in place of one, moved some onsets by over 200 K, in several functionals alike. The model also assumes that H crowds only H, that bare metal atoms crowd only each other, that a co-reactant's own O, N, halogen, Si, B, Al or Zn species crowd only each other (but for O beside a halide or oxide precursor), and that all the rest crowd each other. In DFT's layers those groups do crowd each other. The assumption stands in for a real layer's defects and for reactions on top of it, so the groups' amounts can add up to more than a real face holds. One further run has a single group."}, "checks_against_measurements": ["This model missed our pass mark against published processes (70% of each outcome right, and temperatures within 50 K, better than guessing their median and 75% in order). So did an earlier version, whose cases guided its changes. It ran at its own doses, on flat faces, and is fitted to no case, but wasn't built blind to any. Growth counted, self-limited or not, at any temperature that the paper tried, unless one foreign solid stayed favoured. The figures are rev-vdW-DF2's. Its new cases are too few for a pass. Of 6 processes that grew the metal, it grew it in 3, but all of those are just old cases with one more dose. In 6 that grew an oxide or a nitride, it grew no metal, but nothing else either. For 7 precursors, its temperatures of decomposition were a mean 219 K from the published ones (42% of the absolute temperature; +162 K with its sign), or 120 K (23%; +40 K) if their carbon can become graphite, against 85 K for guessing their median. Many of the published ones are only upper bounds, and one is disputed. On the old cases, which are no test of the changes, it grew the metal in 19 of the 24 that did (RPBE in 4, and rev-vdW-DF2 in 2 if every adsorbate crowds every other), and wrongly in 3 of the 11 that didn't. It was off by 78 K (16%; +58 K) in 18 lowest reported temperatures of growth, against 47 K for guessing, and by 267 K (50%; +255 K) in 8 of decomposition, or 126 K (24%; +37 K) with graphite, against 86 K. Temperatures outside 50 to 650 °C count as those ends, and without graphite 9 of the 15 precursors didn't decompose below 650 °C. Most of the processes that grew the metal burn the ligands of Ru, Rh or Ir, and none confirms the model's growth from a chloride, or of a silicide or an aluminide.", "Against the tabulated enthalpies of 26 whole reactions of 12 precursors (halides, carbonyls and RuO₄), for each molecule of precursor, the mean absolute error was 1.57 eV (47% of the mean size) in rev-vdW-DF2, 1.59 (47%) in r²SCAN+rVV10, 1.94 (57%) in optB88-vdW and 1.76 (52%) in RPBE. Every one was too far uphill in every method, so the methods' spread doesn't show this error. VASP repeated three of them in all but RPBE, and was a further 0.05 to 0.36 eV uphill (2% to 13% of the error). In rev-vdW-DF2, 93 differences between them of over 0.3 eV (5.1 on average) were 15% off, and 95% had the right sign. So rev-vdW-DF2 missed our pass mark (0.5 eV and 15%). For 3 that burn two precursors' ligands, the mean absolute error was 5.53 eV (8.9% of the mean size) in rev-vdW-DF2, 4.46 (7.1%) in r²SCAN+rVV10, 5.67 (9.1%) in optB88-vdW and 4.88 (7.8%) in RPBE. So rev-vdW-DF2 missed our pass mark (the same).", "Against 15 barriers of small molecules on Ru, Rh, Ir and NiAl, derived from measurements (three are those of functionals that match molecular beams, one of them RPBE), the mean absolute error was 0.41 eV (46% of the mean size) in rev-vdW-DF2, 0.50 (55%) in r²SCAN+rVV10, 0.35 (39%) in optB88-vdW and 0.16 (18%) in RPBE. On average rev-vdW-DF2 put the 7 from the gas 0.56 eV (77%) too low, the 5 splittings on the surface 0.29 eV (31%) too low and the 3 recombinations 0.28 eV (22%) too high. In rev-vdW-DF2, 29 differences between them of over 0.2 eV (0.87 on average) were 58% off, and 86% had the right sign. So rev-vdW-DF2 missed our pass mark (0.2 eV and 25%, with differences under 50% off and 85% right in sign). RPBE met it. Trends between faces are barely tested. No measured case had a halogen, a precursor or a large ligand, or was on Mo or a silicide.", "Against 9 binding energies of H, O and small molecules on Ru, Rh and Ir, derived from measurements, the mean absolute error was 0.33 eV (29% of the mean size) in rev-vdW-DF2, 0.49 (43%) in r²SCAN+rVV10, 0.33 (29%) in optB88-vdW and 0.29 (25%) in RPBE. In rev-vdW-DF2, all of them were too strong. RPBE's error is mostly that of NH₃ and two alkanes, which it binds too weakly or not at all. In rev-vdW-DF2, 7 differences between them of over 0.2 eV (0.61 on average) were 25% off, and 100% had the right sign. So rev-vdW-DF2 missed our pass mark (0.2 eV and 25%, with differences under 50% off and 85% right in sign). Trends between faces are barely tested. No measured case had a halogen, a precursor or a large ligand, or was on Mo or a compound."], "this_network": {"fragments": 46, "steps": {"with a saddle": 68, "with no saddle on their lowest proposed path": 1}, "layers": 13}, "how_steps_are_given": "Each functional's list is the reaction energy and the barrier (electronic, in eV), and log10 of the rate constant per second at 200, 300 and 400 °C. All are for the bare face, and count from reactants that lie apart, so crowding changes them. A rate is the constant times each reactant's coverage, and a landing's is for one site at its dose's pressure. The bonds and the prefactor are rev-vdW-DF2's, and the prefactor goes with the electronic barrier at 300 °C. The lists of fastest steps rank only scissions, chosen transfers and desorption, and not additions or most other reverse steps, which may be faster.", "cycle": {"simulation": "rev-vdW-DF2's at 400 °C", "outcome": "unlimited growth, off the film's composition, with solid C favoured; the co-reactant by itself, from the clean face, goes on depositing its own metal", "its last cycle's balance for each Ru atom, to two figures, without traces but with side reactions, which an endless supply of gas can make huge": "0.99 Ru(CO)4(g) + 1600 [AlH(CH3)2]2(g) + 0.29 [AlH(CH3)2]3(g) + 82000 AlH(CH3)2(g) → 0.1 Ru4Al13(s) + 0.57 RuAl6(s) + 10000 Al(s) + 47000 Al(CH3)3(g) + 28000 AlH2(CH3)(g) + 1.9 AlH3(g) + 4 CO(g) + 15000 H2(g) + 590 CH3(g) + 200 CH4(g)", "route": "One closed route along that cycle's net flows, for one unit of RuAl6. Others run beside it, so its net reaction needn't be the balance.", "net": {"reaction": "Ru(CO)4(g) + 3 [AlH(CH3)2]2(g) → RuAl6(s) + 4 CO(g) + 3 H2(g) + 12 CH3(g)", "electronic energy, and free energy at 200, 300 and 400 °C with each gas at 1 bar, in eV": {"rev-vdW-DF2": [23.17, 12.21, 10.22, 8.26], "r²SCAN+rVV10": [21.31, 10.35, 8.37, 6.4], "optB88-vdW": [23.6, 12.64, 10.65, 8.69], "RPBE": [21.45, 10.49, 8.5, 6.54]}, "agreement": "The functionals agree on the sign at 300 °C, where they differ by up to 2.28 eV, or 24% of its mean size.", "by_other_methods": {"about": "Enthalpy at 298 K, partly from measurement. The gases and the solid's free atoms are in each method, in Gaussians, with rev-vdW-DF2's vibrations. The atoms condense by their elements' measured enthalpies of sublimation (CRC Handbook, 2000), and a compound forms from its elements in rev-vdW-DF2. It has no spin–orbit coupling, whose lowering of a heavy atom would put deposition further downhill. No rate or simulation uses it. Against the tabulated enthalpies of 12 reductions of gaseous halides and oxides by H₂, the mean absolute error was 0.46 eV (20% of the mean size) in ωB97M-V, 0.55 (23%) in ωB97M(2) and 0.35 (15%) in CCSD(T). So ωB97M-V missed our pass mark (0.5 eV and 15%). On the 26 reactions by which the slabs' methods were checked, the mean absolute error was 0.72 eV (21% of the mean size) in ωB97M-V, 0.85 (25%) in ωB97M(2) and 0.32 (9.4%) in CCSD(T). On the 3 that burn ligands, the mean absolute error was 1.68 eV (2.7% of the mean size) in ωB97M-V, 1.68 (2.7%) in ωB97M(2) and 0.32 (2.1%) in CCSD(T) (on the 1 that gave a value). No scored case had Rh or Ir.", "enthalpy_at_25_°C_eV": {"CCSD(T)": 20.5, "ωB97M-V": 21.07, "ωB97M(2)": 21.75}}}, "doses": [{"dose": "Ru3(CO)12", "sum": "Ru(CO)4(g) → Ru(CO)2* + 2 CO(g)", "steps": [{"step": "Ru(CO)4(g) → Ru(CO)4*", "rev-vdW-DF2": [-3.08, 0.0, 0.7, 2.8, 3.7], "r²SCAN+rVV10": [-3.14, 0.0, -1.1, 1.3, 2.9], "optB88-vdW": [-3.11, 0.0, 0.6, 2.7, 3.7], "RPBE": [-1.97, 0.0, 3.7, 3.7, 3.7]}, {"step": "Ru(CO)4* → Ru(CO)3* + CO*", "rev-vdW-DF2": [-0.68, 0.03, 12.2, 12.2, 12.3], "r²SCAN+rVV10": [-0.74, 0.0, 12.5, 12.5, 12.5], "optB88-vdW": [-0.66, 0.03, 12.2, 12.2, 12.3], "RPBE": [-0.82, 0.03, 12.2, 12.2, 12.3], "bonds_at_the_saddle": "Ru–C 2.36 Å", "log10_prefactor": 12.5}, {"step": "Ru(CO)3* → Ru(CO)2* + CO*", "rev-vdW-DF2": [0.96, 1.55, -3.7, -0.9, 1.1], "r²SCAN+rVV10": [1.18, 1.76, -6.0, -2.8, -0.6], "optB88-vdW": [0.87, 1.52, -3.4, -0.7, 1.2], "RPBE": [0.83, 1.77, -6.1, -2.9, -0.6], "bonds_at_the_saddle": "Ru–C 3.48 Å", "log10_prefactor": 12.7}, {"step": "CO* → CO(g)", "times": "2", "rev-vdW-DF2": [0.86, 0.86, 6.8, 8.2, 9.2], "r²SCAN+rVV10": [0.86, 0.86, 6.7, 8.2, 9.1], "optB88-vdW": [0.88, 0.88, 6.6, 8.0, 9.0], "RPBE": [0.59, 0.59, 9.6, 10.5, 11.1], "log10_prefactor": 15.7}]}, {"dose": "AlH(CH3)2", "sum": "3 [AlH(CH3)2]2(g) + Ru(CO)2* → RuAl6(s) + 2 CO(g) + 3 H2(g) + 12 CH3(g)", "steps": [{"step": "[AlH(CH3)2]2(g) → 2 AlH(CH3)2*", "times": "3", "rev-vdW-DF2": [-2.43, 0.0, 4.8, 4.4, 2.9], "r²SCAN+rVV10": [-2.72, 0.0, 4.9, 4.8, 4.2], "optB88-vdW": [-2.37, 0.0, 4.8, 4.5, 3.1], "RPBE": [-1.2, 0.0, 4.7, 3.1, 1.5]}, {"step": "AlH(CH3)2* → Al(CH3)2* + H*", "times": "6", "rev-vdW-DF2": [0.85, 1.08, 2.9, 4.8, 6.2], "r²SCAN+rVV10": [1.06, 1.28, 0.8, 3.1, 4.7], "optB88-vdW": [0.81, 1.05, 3.2, 5.1, 6.4], "RPBE": [0.76, 1.0, 3.8, 5.6, 6.8], "bonds_at_the_saddle": "Al–H 3.69 Å", "log10_prefactor": 14.3}, {"step": "Ru(CO)2* → Ru(CO)* + CO*", "rev-vdW-DF2": [1.45, 2.0, -8.7, -5.1, -2.5], "r²SCAN+rVV10": [1.65, 2.22, -11.1, -7.0, -4.2], "optB88-vdW": [1.36, 1.98, -8.6, -5.0, -2.4], "RPBE": [1.35, 2.21, -11.0, -7.0, -4.1], "bonds_at_the_saddle": "Ru–C 3.40 Å", "log10_prefactor": 12.5}, {"step": "Al(CH3)2* → Al(CH3)* + CH3*", "times": "6", "rev-vdW-DF2": [0.34, 0.6, 6.4, 7.4, 8.2], "r²SCAN+rVV10": [0.66, 0.93, 2.8, 4.5, 5.7], "optB88-vdW": [0.33, 0.55, 6.9, 7.9, 8.6], "RPBE": [0.27, 0.68, 5.5, 6.7, 7.6], "bonds_at_the_saddle": "Al–C 3.56 Å", "log10_prefactor": 12.7}, {"step": "Ru(CO)* → Ru* + CO*", "rev-vdW-DF2": [1.42, 1.91, -8.1, -4.6, -2.2], "r²SCAN+rVV10": [1.49, 1.99, -9.0, -5.4, -2.8], "optB88-vdW": [1.35, 1.91, -8.1, -4.6, -2.2], "RPBE": [1.37, 2.17, -10.9, -7.0, -4.2], "bonds_at_the_saddle": "Ru–C 3.42 Å", "log10_prefactor": 12.2}, {"step": "Al(CH3)* → Al* + CH3*", "times": "6", "rev-vdW-DF2": [-0.21, 0.18, 10.7, 11.0, 11.3], "r²SCAN+rVV10": [-0.04, 0.4, 8.4, 9.1, 9.6], "optB88-vdW": [-0.28, 0.11, 11.5, 11.7, 11.8], "RPBE": [-0.32, 0.21, 10.4, 10.8, 11.1], "bonds_at_the_saddle": "Al–C 2.97 Å", "log10_prefactor": 12.7}, {"step": "CO* → CO(g)", "times": "2", "values": "as above"}, {"step": "CH3* → CH3(g)", "times": "12", "rev-vdW-DF2": [2.35, 2.35, -8.4, -4.3, -1.4], "r²SCAN+rVV10": [2.12, 2.12, -5.9, -2.2, 0.3], "optB88-vdW": [2.38, 2.38, -8.7, -4.5, -1.6], "RPBE": [2.03, 2.03, -5.0, -1.5, 1.0], "log10_prefactor": 16.4}, {"step": "2 H* → H2*", "times": "3", "rev-vdW-DF2": [0.34, 1.19, 0.7, 2.8, 4.3], "r²SCAN+rVV10": [0.15, 1.0, 2.8, 4.5, 5.8], "optB88-vdW": [0.44, 1.35, -1.0, 1.4, 3.2], "RPBE": [0.33, 1.31, -0.6, 1.8, 3.5], "bonds_at_the_saddle": "H–H 1.11 Å", "log10_prefactor": 13.3}, {"step": "H2* → H2(g)", "times": "3", "rev-vdW-DF2": [0.05, 0.05, 11.7, 11.7, 11.6], "r²SCAN+rVV10": [0.04, 0.04, 11.8, 11.7, 11.6], "optB88-vdW": [0.06, 0.06, 11.6, 11.6, 11.5], "RPBE": [-0.01, 0.0, 12.3, 12.1, 12.0], "log10_prefactor": 12.1}, {"step": "Ru* → Ru(s)", "reaction_energy_eV": {"rev-vdW-DF2": -1.54, "r²SCAN+rVV10": -1.83, "optB88-vdW": -1.37, "RPBE": -1.11}}, {"step": "4/13 Ru(s) + Al* → 1/13 Ru4Al13(s)", "times": "13/4", "reaction_energy_eV": {"rev-vdW-DF2": -1.43, "r²SCAN+rVV10": -1.78, "optB88-vdW": -1.38, "RPBE": -1.39}}, {"step": "1/11 Ru4Al13(s) + Al* → 4/11 RuAl6(s)", "times": "11/4", "reaction_energy_eV": {"rev-vdW-DF2": -0.8, "r²SCAN+rVV10": -1.06, "optB88-vdW": -0.71, "RPBE": -0.76}}]}]}, "competing_reactions": {"fastest_steps_of_each_reactant_and_ligand": {"Ru(CO)4*": [{"step": "Ru(CO)4* → Ru(CO)3* + CO*", "values": "as above"}, {"step": "Ru(CO)4* → Ru(CO)4(g)", "rev-vdW-DF2": [3.08, 3.08, -14.6, -9.0, -5.1], "r²SCAN+rVV10": [3.14, 3.14, -15.3, -9.6, -5.6], "optB88-vdW": [3.11, 3.11, -14.9, -9.3, -5.3], "RPBE": [1.97, 1.97, -2.8, 0.7, 3.1], "log10_prefactor": 18.0}], "AlH(CH3)2*": [{"step": "AlH(CH3)2* → AlH(CH3)* + CH3*", "rev-vdW-DF2": [0.5, 0.67, 5.5, 6.7, 7.5], "r²SCAN+rVV10": [0.72, 0.81, 4.0, 5.4, 6.5], "optB88-vdW": [0.45, 0.65, 5.6, 6.8, 7.6], "RPBE": [0.34, 0.69, 5.3, 6.5, 7.4], "bonds_at_the_saddle": "Al–C 2.68 Å", "log10_prefactor": 12.5}, {"step": "AlH(CH3)2* → Al(CH3)2* + H*", "values": "as above"}, {"step": "AlH(CH3)2* → AlH(CH3)2(g)", "rev-vdW-DF2": [1.99, 1.99, -1.8, 1.7, 4.1], "r²SCAN+rVV10": [2.23, 2.23, -4.4, -0.4, 2.3], "optB88-vdW": [1.97, 1.97, -1.6, 1.9, 4.3], "RPBE": [1.28, 1.28, 5.8, 8.0, 9.5], "log10_prefactor": 19.2}], "CO*": [{"step": "CO* → CO(g)", "values": "as above"}, {"step": "CO* → C* + O*", "rev-vdW-DF2": [-0.47, 0.68, 4.5, 5.7, 6.5], "r²SCAN+rVV10": [-0.29, 0.87, 2.5, 4.0, 5.1], "optB88-vdW": [-0.59, 0.61, 5.3, 6.3, 7.0], "RPBE": [-0.27, 1.0, 1.1, 2.9, 4.1], "bonds_at_the_saddle": "C–O 2.13 Å", "log10_prefactor": 11.7}], "CH3*": [{"step": "CH3* → CH2* + H*", "rev-vdW-DF2": [0.78, 1.94, -7.1, -3.8, -1.4], "r²SCAN+rVV10": [1.02, 2.0, -7.7, -4.3, -1.8], "optB88-vdW": [0.7, 2.04, -8.2, -4.7, -2.2], "RPBE": [0.83, 2.09, -8.7, -5.1, -2.5], "bonds_at_the_saddle": "C–H 1.45 Å", "log10_prefactor": 13.3}, {"step": "CH3* → CH3(g)", "values": "as above"}]}, "the_precursor_alone": {"about": "One dose and purge of the precursor on the clean face at 400 °C, in rev-vdW-DF2's simulation.", "gases_given_off_less_taken_up_per_nm2": {"CO(g)": 7.5, "Ru(CO)4(g)": -3.6, "Ru3(CO)12(g)": -0.033}, "left_on_each_nm2": {"Ru(CO)2*": 3.6, "Ru(CO)*": 0.071}, "one_of_its_routes": "Ru(CO)4(g) → Ru(CO)2* + 2 CO(g)", "steps": [{"step": "Ru(CO)4(g) → Ru(CO)4*", "values": "as above"}, {"step": "Ru(CO)4* → Ru(CO)3* + CO*", "values": "as above"}, {"step": "Ru(CO)3* → Ru(CO)2* + CO*", "values": "as above"}, {"step": "CO* → CO(g)", "times": "2", "values": "as above"}]}, "by_thermodynamics": {"about": "Each reactant's most favourable overall reaction by itself or with the film, whatever its rate, among the calculated solids and this network's gases, by rev-vdW-DF2's free energy at 300 °C.", "Ru3(CO)12": {"reaction": "8 RuAl(s) + Ru3(CO)12(g) → 4 Al2O3(s) + 11 Ru(s) + 12 C(s)", "electronic energy, and free energy at 200, 300 and 400 °C with each gas at 1 bar, in eV": {"rev-vdW-DF2": [-36.63, -32.82, -32.06, -31.27], "r²SCAN+rVV10": [-39.01, -35.2, -34.44, -33.65], "optB88-vdW": [-38.18, -34.37, -33.61, -32.82], "RPBE": [-25.85, -22.04, -21.27, -20.48]}, "agreement": "The functionals agree on the sign at 300 °C, where they differ by up to 13.17 eV, or 43% of its mean size."}, "AlH(CH3)2": {"reaction": "2 RuAl(s) + AlH(CH3)2(g) → Ru2Al3(s) + 1/4 C(s) + 7/4 CH4(g)", "electronic energy, and free energy at 200, 300 and 400 °C with each gas at 1 bar, in eV": {"rev-vdW-DF2": [-2.38, -2.33, -2.35, -2.35], "r²SCAN+rVV10": [-2.65, -2.59, -2.61, -2.62], "optB88-vdW": [-2.22, -2.17, -2.18, -2.19], "RPBE": [-2.33, -2.28, -2.3, -2.3]}, "agreement": "The functionals agree on the sign at 300 °C, where they differ by up to 0.43 eV, or 18% of its mean size."}}, "decomposition_in_the_gas": {"method": "Single points in Gaussian bases in our DFT code, on PBE0-D3(BJ) structures, for the single steps that a search with the learned potential OrbMol-v2 found likeliest. Saddles have transition-state theory's rates, and bonds that break without one a ceiling, from rejoining at every collision. The rates are for 10 Pa of the vapour in 100 Pa of N2, and are forward ones alone, so less is lost where the products rejoin. Surfaces, chains and routes of several steps aren't counted, and can be far faster. Against 5 measured rates of silanes' and aluminium alkyls' eliminations at high pressure, the rates were off by a mean factor of 18.1 in ωB97M-V, 19.8 in PBE0-D3(BJ) and 86.0 in r²SCAN-D4. As free-energy barriers, in ωB97M-V, 8 differences between them of over 0.2 eV (0.68 on average) were 29% off, and 100% had the right sign. So ωB97M-V missed our pass mark (tenfold, with differences under 50% off and 85% right in sign). No transition metal's rate was checked, nor the slowing at low pressure. These rates aren't in the simulation.", "Ru3(CO)12": {"fastest_at_400_°C": "Ru(CO)4 → Ru(CO)3 + CO", "log10 of a ceiling on the calculated channels' forward rate per second at 200, 300 and 400 °C": {"ωB97M-V": [-1.8, 1.8, 3.9], "PBE0-D3(BJ)": [0.5, 3.7, 4.4], "r²SCAN-D4": [1.1, 4.1, 5.3], "ωB97M(2)": [-1.0, 2.4, 4.8]}, "notes_on_the_results": {"doubts": ["The splitting of Ru3(CO)12 isn't counted as decomposition. In ωB97M-V, under 0.1% of the formula units in 10 Pa are single Ru(CO)4 at 100 °C, and 94.7% at 400 °C. The total lacks their reactions with each other, and the oligomers' own channels, but for a neutral ligand's loss."]}}, "AlH(CH3)2": {"fastest_at_400_°C": "AlH(CH3)2 → AlH(CH3) + CH3", "log10 of a ceiling on the calculated channels' forward rate per second at 200, 300 and 400 °C": {"ωB97M-V": [-20.9, -14.0, -9.5], "PBE0-D3(BJ)": [-19.9, -12.5, -7.8], "r²SCAN-D4": [-18.8, -11.5, -6.9], "ωB97M(2)": [-21.1, -13.9, -9.3], "CCSD(T)": [-20.2, -13.2, -8.7]}, "notes_on_the_results": {"doubts": ["The splitting of Al2H2(CH3)4 or Al3H3(CH3)6 isn't counted as decomposition. In ωB97M-V, under 0.1% of the formula units in 10 Pa are single AlH(CH3)2 at 100 °C, and 99.9% at 400 °C. The total lacks their reactions with each other, and the oligomers' own channels."]}}}}, "simulated_growth": {"about": "Simulated every 25 °C. Growth is the metal's atoms a nm² in the last cycle, and counts from 0.15. It's unlimited, as in chemical vapour deposition, if it's over 30 or if a dose of the precursor by itself still deposits over a quarter as much after 200 to 1,900 s of it, on the shared steps, which lack any traps or routes that this cycle's add. That deposit may then still be changing, by tenfold or more. What one reactant deposits otherwise is named at about that share, and etching is a net loss of the metal. Such rates assume an endless supply of gas. Self-limited growth needn't be saturated, since the cycle may clear the residues that stop a reactant by itself. A window is where growth is self-limited, the metal's share of the deposit is within 9 at.% of the film's, the precursor doesn't go on depositing with its residues, and no foreign solid is named. One is named only if it's favoured at the end of every dose (in unlimited growth, of the precursor's), among the elements and the incomplete set of compounds, nearly all binary, that were calculated. The face also has to hold over one atom a nm² of each of its foreign elements, even if only in whole ligands, so a solid may be favoured within a window too. Of several, the one that gains most for each of its atoms is named, though another may be more stable. All four functionals put every checked deposition from a halide, a carbonyl or RuO4 too far uphill, by about half of its enthalpy's mean size, so a lack of growth, or etching, may be false even where they agree.", "doubt": "Any metal from the precursor by itself grows at this compound face's rates, though it would soon cover the face, so such growth may be false. The precursor's carbon has no sink in the model's main runs, so any that stays shuts the face, and limits the growth by assumption. A lack of deposition by the precursor alone, or a window's upper end, is therefore no sign that it's stable. In the other limit, if its carbon can also become graphite with no barrier, which may be too easy, the precursor alone first goes on depositing at 425 °C in rev-vdW-DF2. Only bare C atoms and chains become graphite, so any other fragments can jam the face, and delay that by over 100 K. No calculated solid limits how fast AlH3 can leave, so that volatility is assumed.", "rev-vdW-DF2": {"outcomes": {"50 to 200 °C": "no growth of RuAl, with solid C favoured", "225 to 300 °C": "no growth of RuAl, with solid Al2O3 favoured; the co-reactant by itself, from the clean face, goes on depositing its own metal", "325 to 375 °C": "the cycles deposit an excess of the co-reactant's metal, with solid Al2O3 favoured; the co-reactant by itself, from the clean face, goes on depositing its own metal", "400 °C": "unlimited growth, off the film's composition, with solid C favoured; the co-reactant by itself, from the clean face, goes on depositing its own metal", "425 to 525 °C": "unlimited growth, off the film's composition, with solid Al2O3 favoured; the co-reactant by itself, from the clean face, goes on depositing its own metal", "550 to 650 °C": "unlimited growth, off the film's composition, with solid C favoured; the co-reactant by itself, from the clean face, goes on depositing its own metal"}, "°C": [100, 150, 200, 250, 300, 350, 400], "Ru in a cycle": [0, 0, 0, 0, 0, 0.0088, 0.17], "Al in a cycle": [0, 0, 0.011, 0.048, 0.94, 26, 1800], "Ru from the precursor alone, with no sink for its carbon": [0, 0, 0, 0, 0, 0, 0.056], "Ru from the precursor alone, if its residues can form solids, and its carbon graphite, with no barrier": [0, 0, 0, 0, 0, 0, 0.056], "atoms from AlH(CH3)2 alone, in one dose after a long exposure of the clean face": [0, 0, 0.12, 2.1, 27, 250, 2000], "still_changing_in_the_last_cycle": "225 and 350 °C", "C left in broken ligands by its first dose": [0.0063, 0.012, 0.0069, 0, 0, 0, 0], "at_300_°C_where_the_cycles_give_no_growth": {"left_on_each_nm2": {"Al*": 8.0, "AlH2(CH3)*": 6.9, "Ru(CO)2*": 3.6, "O*": 0.089}, "most_limiting_step": "Ru(CO)2* → Ru(CO)* + CO*, in the dose and purge of AlH(CH3)2. Its barrier on the bare face is 2.00 eV. Made ten times faster both ways, it raises the growth a few cycles later from 3.1e-05 to 5.4e-05, the most of 20 tried that pile up no residue. Over the last 20 of 200 more cycles the mean growth is 0.00054 with that haste, and 8.4e-05 without."}}, "r²SCAN+rVV10": {"outcomes": {"50 to 225 °C": "no growth of RuAl, with solid C favoured", "250 °C": "no growth of RuAl, with solid C favoured; the co-reactant by itself, from the clean face, goes on depositing its own metal", "275 to 300 °C": "no growth of RuAl, with solid Al2O3 favoured; the co-reactant by itself, from the clean face, goes on depositing its own metal", "325 to 425 °C": "the cycles deposit an excess of the co-reactant's metal, with solid Al2O3 favoured; the co-reactant by itself, from the clean face, goes on depositing its own metal", "450 °C": "the cycles deposit an excess of the co-reactant's metal, with solid C favoured; the co-reactant by itself, from the clean face, goes on depositing its own metal", "475 to 525 °C": "unlimited growth, off the film's composition, with solid C favoured; the co-reactant by itself, from the clean face, goes on depositing its own metal", "550 to 625 °C": "unlimited growth, off the film's composition, with solid Al2O3 favoured; the co-reactant by itself, from the clean face, goes on depositing its own metal", "650 °C": "unlimited growth, off the film's composition, with solid C favoured; the co-reactant by itself, from the clean face, goes on depositing its own metal"}, "°C": [100, 150, 200, 250, 300, 350, 400], "Ru in a cycle": [0, 0, 0, 0, 0, 0, 0.0051], "Al in a cycle": [0, 0, 0, 0.04, 0.65, 4.6, 61], "Ru from the precursor alone, with no sink for its carbon": [0, 0, 0, 0, 0, 0, 0], "Ru from the precursor alone, if its residues can form solids, and its carbon graphite, with no barrier": [0, 0, 0, 0, 0, 0, 0], "atoms from AlH(CH3)2 alone, in one dose after a long exposure of the clean face": [0, 0, 0, 0.22, 2.2, 20, 140], "still_changing_in_the_last_cycle": "275 to 325 °C", "C left in broken ligands by its first dose": [0, 0, 0, 0, 0, 0, 0], "at_300_°C_where_the_cycles_give_no_growth": {"left_on_each_nm2": {"AlH2(CH3)*": 9.3, "Al*": 5.9, "Ru(CO)2*": 3.5, "Ru(CO)3*": 0.17}, "most_limiting_step": "Ru(CO)* → Ru* + CO*, in the dose and purge of AlH(CH3)2. Its barrier on the bare face is 1.99 eV. Made ten times faster both ways, it raises the growth a few cycles later from 5.4e-08 to 5.3e-07, the most of 26 tried that pile up no residue. Over the last 20 of 200 more cycles the mean growth is 1.7e-06 with that haste, and 1.8e-07 without. It makes a bare adatom, which real growth may not need."}}, "optB88-vdW": {"outcomes": {"50 to 175 °C": "no growth of RuAl, with solid C favoured", "200 to 250 °C": "no growth of RuAl, with solid Al2O3 favoured", "275 to 300 °C": "no growth of RuAl, with solid Al2O3 favoured; the co-reactant by itself, from the clean face, goes on depositing its own metal", "325 to 375 °C": "the cycles deposit an excess of the co-reactant's metal, with solid Al2O3 favoured; the co-reactant by itself, from the clean face, goes on depositing its own metal", "400 to 550 °C": "unlimited growth, off the film's composition, with solid Al2O3 favoured; the co-reactant by itself, from the clean face, goes on depositing its own metal", "575 to 650 °C": "unlimited growth, off the film's composition, with solid C favoured; the co-reactant by itself, from the clean face, goes on depositing its own metal"}, "°C": [100, 150, 200, 250, 300, 350, 400], "Ru in a cycle": [0, 0, 0, 0, 0, 0.011, 0.21], "Al in a cycle": [0, 0, 0.0087, 0.028, 0.89, 12, 200], "Ru from the precursor alone, with no sink for its carbon": [0, 0, 0, 0, 0, 0, 0.068], "Ru from the precursor alone, if its residues can form solids, and its carbon graphite, with no barrier": [0, 0, 0, 0, 0, 0, 0.068], "atoms from AlH(CH3)2 alone, in one dose after a long exposure of the clean face": [0, 0, 0.017, 0.13, 3.6, 28, 200], "C left in broken ligands by its first dose": [0.053, 0.11, 0.054, 0.024, 0.015, 0.0075, 0.006], "at_300_°C_where_the_cycles_give_no_growth": {"left_on_each_nm2": {"Al*": 9.0, "AlH2(CH3)*": 7.1, "Ru(CO)2*": 3.6, "H*": 0.25}, "most_limiting_step": "Ru(CO)2* → Ru(CO)* + CO*, in the dose and purge of AlH(CH3)2. Its barrier on the bare face is 1.98 eV. Made ten times faster both ways, it raises the growth a few cycles later from 4.5e-05 to 7.3e-05, the most of 20 tried that pile up no residue. Over the last 20 of 200 more cycles the mean growth is 0.0007 with that haste, and 0.00011 without."}}, "RPBE": {"outcomes": {"50 to 200 °C": "no growth of RuAl, with solid C favoured", "225 to 375 °C": "no growth of RuAl, with solid C favoured; the co-reactant by itself, from the clean face, goes on depositing its own metal", "400 to 475 °C": "the cycles deposit an excess of the co-reactant's metal, with solid C favoured; the co-reactant by itself, from the clean face, goes on depositing its own metal", "500 to 650 °C": "unlimited growth, off the film's composition, with solid C favoured; the co-reactant by itself, from the clean face, goes on depositing its own metal"}, "°C": [100, 150, 200, 250, 300, 350, 400], "Ru in a cycle": [0, 0, 0, 0, 0, 0, 0], "Al in a cycle": [0, 0, 0, 0.085, 0.52, 0.32, 1.9], "Ru from the precursor alone, with no sink for its carbon": [0, 0, 0, 0, 0, 0, 0], "Ru from the precursor alone, if its residues can form solids, and its carbon graphite, with no barrier": [0, 0, 0, 0, 0, 0, 0], "atoms from AlH(CH3)2 alone, in one dose after a long exposure of the clean face": [0, 0, 0.096, 1.3, 6.5, 62, 430], "still_changing_in_the_last_cycle": "275 to 325 and 425 °C", "C left in broken ligands by its first dose": [0, 0, 0, 0, 0, 0, 0], "at_375_°C_where_the_cycles_give_no_growth": {"left_on_each_nm2": {"Al*": 6.5, "Ru(CO)2*": 3.6, "Ru(CO)*": 0.13}, "most_limiting_step": "Ru(CO)* → Ru* + CO*, in the dose and purge of AlH(CH3)2. Its barrier on the bare face is 2.17 eV. Made ten times faster both ways, it raises the growth a few cycles later from 4.9e-05 to 0.0005, the most of 20 tried that pile up no residue. Over the last 20 of 200 more cycles the mean growth is 0.0009 with that haste, and 0.00013 without. It makes a bare adatom, which real growth may not need."}}, "rev-vdW-DF2, if every adsorbate crowds every other": {"50 to 225 °C": "no growth of RuAl, with solid C favoured", "250 to 375 °C": "no growth of RuAl, with solid Al2O3 favoured; the co-reactant by itself, from the clean face, goes on depositing its own metal", "400 to 425 °C": "unlimited growth, off the film's composition, with solid C favoured; the co-reactant by itself, from the clean face, goes on depositing its own metal", "450 to 525 °C": "unlimited growth, off the film's composition, with solid Al2O3 favoured; the co-reactant by itself, from the clean face, goes on depositing its own metal", "550 to 650 °C": "unlimited growth, off the film's composition, with solid C favoured; the co-reactant by itself, from the clean face, goes on depositing its own metal"}}, "one_simulated_cycle": {"about": "Cycle 70 of rev-vdW-DF2's simulation at 400 °C, on each nm². Only the largest amounts are given.", "doses": [{"dose": "Ru3(CO)12", "gases_given_off_less_taken_up": {"CO(g)": 0.46, "Ru(CO)4(g)": -0.17}, "left_after_its_purge": {"Al*": 8.5, "Ru(CO)2*": 2.8, "Ru(CO)*": 1.3}, "change_in_solids": {"Al(s)": -0.22, "RuAl6(s)": 0.037}}, {"dose": "AlH(CH3)2", "gases_given_off_less_taken_up": {"AlH(CH3)2(g)": -14000, "Al(CH3)3(g)": 8200, "AlH2(CH3)(g)": 4800, "H2(g)": 2600, "[AlH(CH3)2]2(g)": -270, "CH3(g)": 100, "CH4(g)": 34}, "left_after_its_purge": {"Al*": 8.6, "Ru(CO)2*": 2.7, "Ru(CO)*": 1.3}, "change_in_solids": {"Al(s)": 1800, "RuAl6(s)": 0.063}}]}, "simulated_window_up_to_400_°C": {"rev-vdW-DF2": "none", "r²SCAN+rVV10": "none", "optB88-vdW": "none", "RPBE": "none", "agreement": "No functional has one.", "rev-vdW-DF2, if every adsorbate crowds every other": "none"}}